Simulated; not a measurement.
{"formula": "CdZn3Te4", "space_group": "P-43m", "property": "shifts of the vibrations at Γ with pressure", "method": {"name": "harmonic modes at Γ, from force constants by displacements in r²SCAN+rVV10, in cells with 2% less and more volume, with the shape and atoms relaxed", "program": "The DFT code, with our own scripts for the modes and their slopes", "known_error": "In our tests on 14 insulators without moments, half of 62 measured slopes, all under 10 cm⁻¹ per GPa, were met within 0.4, and nine in ten within 1.1."}, "notes": ["A Grüneisen parameter is −d ln ν/d ln V, and a slope is that times the frequency over the bulk modulus, both at zero pressure and 0 K.", "Under 50 cm⁻¹ neither a Grüneisen parameter nor a slope counts as a value, since a small error in the forces can change them much.", "In our tests, two codes' Grüneisen parameters differed by up to 0.15 for lines above 170 cm⁻¹, and mostly by up to 0.4 for those from 90 to 150, and none under 90 was compared. For a line near 90 cm⁻¹ that pressure softens fast, they were −5.9 and −4.4.", "Polar modes are taken at their transverse frequencies.", "The values leave out spin–orbit coupling.", "The remaining notes are on the crystal's structure and ground state.", "The gap in r²SCAN+rVV10 is typically 20 to 30% too narrow, by our tests.", "With spin–orbit coupling a gap in r²SCAN+rVV10 is usually too narrow, so it needn't be nearer the real one than the gap without."], "values": {"highest_mode_slope_cm-1_per_GPa": 6.6, "highest_mode_gruneisen_parameter": 1.85, "least_gruneisen_parameter_of_modes_from_50_cm-1": -1.8, "modes": [{"frequency_cm-1": 44, "symmetry": "T2", "allowed_in": "Raman and infrared", "gruneisen_parameter": null, "slope_cm-1_per_GPa": null, "kinetic_energy_and_motion": "Te 46%, Cd 34%, Zn 20%"}, {"frequency_cm-1": 53, "symmetry": "T1", "allowed_in": "neither Raman nor infrared", "gruneisen_parameter": -1.8, "slope_cm-1_per_GPa": -1.9, "kinetic_energy_and_motion": "Te 52%, Zn 48%"}, {"frequency_cm-1": 139, "symmetry": "E", "allowed_in": "Raman", "gruneisen_parameter": 1.4, "slope_cm-1_per_GPa": 4.0, "kinetic_energy_and_motion": "Te 100%"}, {"frequency_cm-1": 146, "symmetry": "A1", "allowed_in": "Raman", "gruneisen_parameter": 1.3, "slope_cm-1_per_GPa": 3.9, "kinetic_energy_and_motion": "Te 100%"}, {"frequency_cm-1": 156, "symmetry": "T2", "allowed_in": "Raman and infrared", "gruneisen_parameter": 1.5, "slope_cm-1_per_GPa": 4.7, "kinetic_energy_and_motion": "Cd 52%, Te 39%; stretches Cd–Te"}, {"frequency_cm-1": 166, "symmetry": "T1", "allowed_in": "neither Raman nor infrared", "gruneisen_parameter": 2.3, "slope_cm-1_per_GPa": 7.7, "kinetic_energy_and_motion": "Zn 52%, Te 48%; stretches Zn–Te"}, {"frequency_cm-1": 175, "symmetry": "T2", "allowed_in": "Raman and infrared", "gruneisen_parameter": 1.59, "slope_cm-1_per_GPa": 5.6, "kinetic_energy_and_motion": "Zn 74%, Te 25%; stretches Zn–Te"}, {"frequency_cm-1": 177, "symmetry": "T2", "allowed_in": "Raman and infrared", "gruneisen_parameter": 1.85, "slope_cm-1_per_GPa": 6.6, "kinetic_energy_and_motion": "Zn 73%, Te 27%; stretches Zn–Te"}], "bulk_modulus_GPa": 49}, "structure": {"cell": {"a": 6.192}, "sites": [["Cd", "1a", 0, 0, 0], ["Zn", "3c", 0, 0.5, 0.5], ["Te", "4e", 0.2598, 0.2598, 0.2598]], "relaxed_in": "r²SCAN+rVV10", "starting_structure": "an ordered model of a disordered alloy, made by putting other elements into a structure from the Materials Project or the Crystallography Open Database and relaxing it with the learned potential PET-OMat"}, "ground_state": {"method": "r²SCAN+rVV10", "program": "dft", "energy_above_hull_meV_per_atom": 11, "magnetic_order": "none"}, "notes_on_the_results": {"notes": ["A separate calculation of its harmonic spectrum, by frozen waves, found no imaginary mode at its own wavevectors."]}, "run_times": {"this_property": ["r²SCAN+rVV10 relaxation in a fixed cell, 3 runs (8 atoms, 256 k-points): from 5 s (1 step) to 10 s (3 steps) on 16 vCPUs (AMD EPYC), summing to 24 s.", "r²SCAN+rVV10 finite-difference Γ-point phonons with their ground state, 3 runs (8 atoms, 54 k-points): 16 to 19 s each on 16 vCPUs (AMD EPYC), summing to 54 s.", "Together these used 21 vCPU-minutes."]}}